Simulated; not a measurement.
{"formula": "Cs3Rb5H8", "space_group": "R-3m", "property": "Bader charges", "method": {"name": "r²SCAN+rVV10, with Bader's analysis of the density", "program": "our DFT code", "known_error": "In our tests on over 100 crystals, our DFT code's and VASP's mean charges of an element differed by 0.01 e in the median, and by about 0.3 e at most, in perchlorates, where our DFT code's match a calculation with all the electrons."}, "notes": ["A Bader charge is not an oxidation state: in a salt it's usually smaller, and in an alloy it also counts how the atoms share the space.", "Our own script averages the atoms' charges, and gives any maximum of the density on a bond between two like atoms of a non-metal or metalloid to those atoms.", "The remaining notes are on the crystal's structure and ground state.", "The gap in r²SCAN+rVV10 is typically 20 to 30% too narrow, by our tests."], "structure": {"cell": {"a": 8.58, "c": 21.137}, "sites": [["Cs", "9d", 0.5, 0, 0.5], ["Rb", "3a", 0, 0, 0], ["Rb", "3b", 0, 0, 0.5], ["Rb", "9e", 0.5, 0, 0], ["H", "6c", 0, 0, 0.2555], ["H", "18h", 0.1631, 0.8369, 0.5869]], "relaxed_in": "r²SCAN+rVV10", "starting_structure": "a calculated one from the Alexandria database"}, "values": {"mean_charges_e": {"Cs": 0.75, "Rb": 0.78, "H": -0.77}, "mean_basin_volumes_Å3": {"Cs": 41.6, "Rb": 32.1, "H": 20.5}}, "ground_state": {"method": "r²SCAN+rVV10", "program": "our DFT code", "energy_above_hull_meV_per_atom": 8, "magnetic_order": "none"}, "run_times": {"this_property": ["Our DFT code, r²SCAN+rVV10 single point with Bader charges (16 atoms, 108 k-points): 21 s on 4 vCPUs (Intel Xeon)."]}}